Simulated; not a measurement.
{"what": "Modifying a surface, as before an etch: added S, on bare TiN(100)", "coverage": "4 S atoms in the cell, which is 5.6 per nm², or 1/2 for each (1×1) cell of the unreconstructed face", "series": "The coverage changes, through 1, 2, 4, 6, 8 and 12 in the cell.", "method": "Plane-wave PAW DFT in our DFT code, with a smooth cutoff centred on 570 eV, a shifted 4×4 mesh, a dipole correction, and Gaussian smearing of 0.2 eV, extrapolated to zero. Slabs and gases were relaxed in r²SCAN+rVV10. RPBE and rev-vdW-DF2 are single points on the r²SCAN+rVV10 structures and lattice, and of those only rev-vdW-DF2 has dispersion. The cell keeps the untreated lattice, so a modified layer can be strained. Energies have no zero-point, thermal or spin–orbit terms, and none is a barrier. Each slab's energy had a search for lower electronic states, spin-polarised ones included. Each gas is the lowest of a few shapes, in each functional's own lowest spin, which needn't be the measured ground state.", "starting_surface": "Ti₃₂N₃₂, over 71.4 Å². The slab was cut from the bulk crystal, with 4 atomic layers. The lowest 2 are held at the bulk's places.", "search": "Basin hopping with short anneals, on the learned potentials PET-MAD-XS and PET-MAD-S (1.6), which have no spin, tried 6,121 structures, with the added atoms on the surface, in its bonds and beneath it. From the lowest, 200 more were tried on another learned potential. The lowest structures on like materials, at a lower coverage (repeated at other sites) and with other added elements were also tried here, first on a learned potential. The surface's own atoms could move, but none was added or lost. A structure didn't count if a molecule had come off, if two like added atoms had bonded, if one lay among the held atoms, or if it stood over 6 Å above the starting top. DFT calculated 20 of them and relaxed 4, with PET-MAD-S choosing the optimiser's steps. DFT ranked them without spin, apart from the few that had a search for lower states, and then tried 19 of the others again with spin. The lowest in this cell needn't be the real surface's form, nor one that it can reach.", "known_errors": "This surface's values haven't been checked against measurements. On elemental metals, r²SCAN+rVV10 overbound 14 measured adatoms by a mean 12% of their bonds (0.41 eV), and RPBE erred by 5%. Against nine measured enthalpies of reactions among main-group gases, the bare electronic energies were off by a mean 2% (0.16 eV) in r²SCAN+rVV10, 8% in RPBE, 5% in rev-vdW-DF2 and 2% in HSE06. Against four of tungsten's fluorides, which also lack spin–orbit coupling, r²SCAN+rVV10 overbound by a mean 7% (0.9 eV). Removal energies haven't been checked against measurements, and aren't etch rates. They can jump by several eV between coverages, with how well the hole heals. Of about 1,600 whose remaining atoms another calculation also reached, a fifth were over 10% lower with the rest in its lowest known form. RPBE's removal energies can be far below the others'. In one test each on Si, TiN and HfO₂, relaxing the slabs in RPBE at its own volume raised them by 1, 5 and 19% (up to 0.65 eV), which closed under a fifth of that difference. A second search, twice as hard and from another seed, ended over 0.05 eV a cell above or below the first in 3 of 78 plain overlayers, and in 33 of 76 rebuilt layers. Those 33 differed by a median 3% of the mean reaction energy (0.04 eV), and four by over 10%. On the same structures and one k-point, VASP differed from our DFT code by a mean 0.7% in both 173 reaction energies (0.01 eV) and 100 removal energies (0.03 eV). Lower structures can still have been missed. A rebuilt layer's shift of levels depends on the structure that its search ended in, which all the methods share. In 76 such layers a second search moved it by a mean 22% (0.24 eV) in r²SCAN+rVV10, and by up to 2 eV, with a change of sign. It moved 78 plain overlayers' shifts by a mean 4%, and seven of those by 0.05 to 0.5 eV. We relaxed six structures on this face again in r²SCAN+rVV10, on a slab with two more free layers. That raised their mean reaction energies by 1 to 5% (0.05 to 0.13 eV), and moved their changes of the work function by at most 4%.", "lowest_structure_in_r²SCAN+rVV10": "Back bonds broken in the cell: 1. Added atoms that lie beneath a neighbour: 0. Atoms other than H, N, O, S and halogens that lie over 1.2 Å from the starting places that they best match: 1 Ti (up to 1.3 Å).", "reaction_energies_eV (negative is downhill)": [{"reaction": "1/2 S₂(g) → S(surface)", "mean_from_the_starting_surface": {"r²SCAN+rVV10": -1.5, "RPBE": -0.96, "rev-vdW-DF2": -1.3}, "methods_on_its_sign": "they agree", "mean_from_2_to_4_in_the_cell": {"r²SCAN+rVV10": -1.43, "RPBE": -0.82, "rev-vdW-DF2": -1.26}}, {"reaction": "S(g) → S(surface)", "mean_from_the_starting_surface": {"r²SCAN+rVV10": -3.93, "RPBE": -3.3, "rev-vdW-DF2": -3.76}, "methods_on_its_sign": "they agree"}, {"reaction": "H₂S(g) → S(surface) + H₂(g)", "mean_from_the_starting_surface": {"r²SCAN+rVV10": -0.68, "RPBE": -0.2, "rev-vdW-DF2": -0.53}, "methods_on_its_sign": "they agree"}], "taking_off_an_atom": {"about": "The energy to take one atom of the surface into the gas, alone or with ligands from within 5 Å. PET-MAD-S ranked up to 12 unlike atoms that have enough within that reach, mostly with only their own and the nearest others, and DFT relaxed what the easiest of those left behind. That had no further search, so each value is an upper bound on its reaction's energy in this cell. A lone atom was taken from a modified site. Bonds and moves are net changes, since a like atom can drop into the hole. Only these products were tried.", "from_this_surface": [{"leaves_as": "Ti(g)", "its_unpaired_electrons_in_r²SCAN+rVV10": 4, "energy_eV": {"r²SCAN+rVV10": 8.76, "RPBE": 8.15, "rev-vdW-DF2": 9.38}, "methods_on_the_sign": "they agree", "bonds_cut": {"Ti–S": 4}, "net_bonds_gained_by_the_rest": {"Ti–S": 4, "Ti–N": -3}, "atoms_tried": 2, "largest_move_of_the_rest_Å": 1.18}], "from_the_starting_surface": [{"leaves_as": "Ti(g)", "its_unpaired_electrons_in_r²SCAN+rVV10": 4, "energy_eV": {"r²SCAN+rVV10": 8.52, "RPBE": 8.07, "rev-vdW-DF2": 9.17}, "methods_on_the_sign": "they agree", "bonds_cut": {"Ti–N": 5}, "atoms_tried": 1, "largest_move_of_the_rest_Å": 0.13}]}, "the_modified_layer": {"about": "All in r²SCAN+rVV10, as means over each group. For the surface's own atoms, two numbers are the values before and after the modification. Bonds are judged by distance. A back bond joins two of the starting surface's atoms, other than H and terminal groups, and counts as broken once it's 25% longer or another atom has gone into it. ICOHP (more negative for a stronger covalent bond, and not a bond energy) and the bond order ICOBI come from our DFT code's own, still provisional projection, and compare only between bonds of the same elements. Bader's charges are left out where their basins are in doubt. Löwdin's depend on the projection, and show only trends.", "added_atoms": [{"atoms": "4 S, bonded to 2 Ti", "height_over_those_Å": 1.64, "Bader_charge_e": -0.77, "Löwdin_charge_e": -0.3, "S–Ti": {"length_Å": 2.366, "range_Å": [2.22, 2.52], "ICOHP_eV": -4.0, "ICOBI": 0.98}}], "lowest_and_highest_added_atom_over_the_starting_top_Å": [2.33, 2.33], "mean_distance_to_the_nearest_like_added_atom_Å": {"S": 3.15}, "the_surface's_atoms": [{"atoms": "4 Ti, bonded to 1 S of the added atoms", "rise_Å": 0.37, "Bader_charge_e": [1.84, 1.93], "change_of_Löwdin_charge_e": 0.02, "back_bonds_an_atom": {"before": 5.0, "kept": 5.0}, "kept_back_bonds": {"to": "N", "length_Å": [2.092, 2.183], "ICOHP_eV": [-3.52, -2.91], "ICOBI": [0.578, 0.456]}}, {"atoms": "1 Ti, bonded to 4 S of the added atoms", "rise_Å": 1.32, "Bader_charge_e": [1.84, 1.91], "change_of_Löwdin_charge_e": 0.12, "back_bonds_an_atom": {"before": 5.0, "kept": 4.0, "broken": 1.0}, "kept_back_bonds": {"to": "N", "length_Å": [2.117, 2.497], "ICOHP_eV": [-3.4, -1.35], "ICOBI": [0.552, 0.257]}}], "broken_back_bonds_in_the_cell": 1}, "levels_eV": {"work_function_before_and_after": {"r²SCAN+rVV10": [2.8, 5.95], "RPBE": [2.63, 5.72], "rev-vdW-DF2": [3.19, 5.99]}, "its_change": {"r²SCAN+rVV10": 3.15, "RPBE": 3.09, "rev-vdW-DF2": 2.81}}, "other_structures": {"others_that_r²SCAN+rVV10_relaxed_to_within_0.01_to_0.2_eV_a_cell": 2}, "structure": {"about": "Relaxed in r²SCAN+rVV10, in Cartesian Å, and without its 32 deepest atoms.", "cell": [[8.449, 0.0, 0.0], [0.0, 8.449, 0.0], [0.0, 0.0, 26.0]], "added": ["S 1.58 1.58 10.71", "S 1.58 6.87 10.71", "S 6.87 1.58 10.71", "S 6.87 6.87 10.71"], "others": ["Ti 0.00 8.45 9.55", "Ti 6.40 2.05 8.60", "Ti 2.05 2.05 8.60", "Ti 2.05 6.40 8.60", "Ti 6.40 6.40 8.60", "N 4.22 2.11 8.34", "N 2.11 4.22 8.34", "N 4.22 6.34 8.34", "N 6.34 4.22 8.34", "Ti 8.45 4.22 8.26", "Ti 4.22 8.45 8.26", "Ti 4.22 4.22 8.26", "N 2.13 0.00 8.24", "N 0.00 2.13 8.24", "N 0.00 6.32 8.24", "N 6.32 0.00 8.24", "N 0.00 4.22 6.27", "N 4.22 0.00 6.27", "N 4.22 4.22 6.27", "Ti 2.05 0.00 6.26", "Ti 0.00 2.06 6.26", "Ti 6.39 0.00 6.26", "Ti 0.00 6.39 6.26", "Ti 6.34 4.22 6.25", "Ti 4.22 6.34 6.25", "Ti 4.22 2.11 6.25", "Ti 2.11 4.22 6.25", "N 2.11 6.34 6.23", "N 6.34 2.11 6.23", "N 6.34 6.34 6.23", "N 2.11 2.11 6.23", "N 8.45 0.00 6.18"]}, "run_times": ["r²SCAN+rVV10 relaxation of the starting surface in our DFT code, with other functionals' single points (64 atoms): 906 s on 16 vCPUs (AMD EPYC).", "r²SCAN+rVV10 relaxations of a gas in our DFT code, with other functionals' single points, 5 runs (1 to 3 atoms): 29 to 671 s each on 8 vCPUs (AMD EPYC).", "relaxations with the treatment undone, on the learned potential PET-MAD-S (1.6): 23 s on 32 vCPUs (AMD EPYC).", "r²SCAN+rVV10 relaxations of the surfaces that products leave behind, in our DFT code, with other functionals' single points, 2 runs (63 to 67 atoms): 399 to 501 s each on 32 vCPUs (AMD EPYC).", "basin hopping on the learned potentials PET-MAD-XS and PET-MAD-S (1.6), 2 runs (68 atoms): 639 to 746 s each on 16 vCPUs (AMD EPYC, Intel Xeon).", "random changes to structures, with no calculation: 6 s on 4 vCPUs (AMD EPYC).", "relaxations with a learned potential, and not DFT, 3 runs (68 atoms): 1 to 24 s each on one shared H100.", "r²SCAN+rVV10 relaxations of a coverage's candidates in our DFT code, with other functionals' single points, 2 runs (68 atoms): 1,432 to 1,817 s each on 32 vCPUs (AMD EPYC)."]}